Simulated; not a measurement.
{"formula": "Ni5Zn2Sb", "space_group": "I4/mmm", "property": "orbital make-up of the electronic states", "method": {"name": "r²SCAN, with Löwdin's projections of the states", "program": "our DFT code", "known_error": "In our tests on 61 crystals, our DFT code and VASP agreed within 0.05 eV on a centre and 1 point on a share nine times in ten, but another choice of orbitals often changes a share by 10 to 60% of itself, and typically moves a centre by 0.1 eV, or by 0.3 for an early metal's d and 0.7 for a metal's p."}, "notes": ["Our DFT code projects the states on free atoms' orbitals, made orthogonal by Löwdin's method, and our own script averages over energy, so counts and shares are approximate.", "A shell's centre is the mean energy of the middle 80% of its filled states, over all its element's atoms, and its marks are the means around their 10% and 90% points. Its count includes its share of the bonds, so a formally empty shell has one too.", "In our tests against measurement (in arXiv:1505.05245 and arXiv:2007.11150), r²SCAN put the d states of Zn and Cd 1.6 to 3.2 eV too high.", "Energies are from the Fermi level, and states are counted down to −12 eV, or −17 for Zn 3d, Sb 5s and Sb 5p. A shell may have gaps between its marks, so its centre is a mean and needn't be a level. Weight in a distant band can pull a mark far out, and the centre too.", "Densities of states are of both spins, and are converged to about 5%, except beside narrow peaks and in dips. Those at the Fermi level are averaged over about 0.1 eV, so beside a steep edge they take in its tail.", "The rest of the states lies in shells that aren't named, such as most elements' outer s, or in no orbital, as between the atoms. Most metals' empty p shells aren't projected on, so their neighbours' counts and shares take in part of that weight.", "These states are calculated without spin–orbit coupling, which would split Sb 5p."], "values": {"filled_shells": {"Ni 3d": {"electrons_per_atom": 9.0, "centre_eV": -1.81, "lower_mark_eV": -3.5, "upper_mark_eV": -0.6}, "Zn 3d": {"electrons_per_atom": 10.0, "centre_eV": -7.46, "lower_mark_eV": -8.0, "upper_mark_eV": -6.8}, "Sb 5s": {"electrons_per_atom": 1.6, "centre_eV": -10.96, "lower_mark_eV": -12.5, "upper_mark_eV": -4.9}, "Sb 5p": {"electrons_per_atom": 3.6, "centre_eV": -5.26, "lower_mark_eV": -7.5, "upper_mark_eV": -2.4}}, "states_at_the_fermi_level_per_eV_per_atom": 0.52, "mean_states_per_eV_per_atom_in_ranges_from_the_fermi_level": {"−1.5 to 0 eV": 1.83, "−0.3 to 0 eV": 0.75, "0 to 0.3 eV": 0.41, "0 to 1.5 eV": 0.38}, "shares_at_the_fermi_level_percent": {"Ni 3d": 68, "Sb 5p": 7, "Sb 5s": 2, "Zn 3d": 1, "the rest": 22}, "states_at_the_fermi_level_per_eV_per_atom_of_its_element": {"Ni 3d": 0.57, "Zn 3d": 0.015, "Sb 5s": 0.095, "Sb 5p": 0.31}}, "structure": {"cell": {"a": 3.724, "c": 13.932}, "sites": [["Ni", "2a", 0, 0, 0], ["Ni", "8g", 0, 0.5, 0.1295], ["Zn", "4e", 0, 0, 0.2465], ["Sb", "2b", 0, 0, 0.5]], "relaxed_in": "r²SCAN", "starting_structure": "a calculated one from the Alexandria database"}, "ground_state": {"method": "r²SCAN", "program": "our DFT code", "energy_above_hull_meV_per_atom": 27, "magnetic_order": "none"}, "notes_on_the_results": {"notes": ["Within 1.5 eV of the Fermi level the density of states, per eV and atom and averaged over about 0.1 eV, is highest (3.65) at −1.30 eV. It stays above half of that from −1.53 to −0.88 eV, which reaches beyond those 1.5 eV. Within 1.5 eV of the Fermi level it is lowest (0.28) at the upper end of that range."]}, "run_times": {"this_property": ["Our DFT code, r²SCAN single point with density of states (8 atoms, 10×10×10 k-mesh, 18×18×18 k-mesh for the density of states): 28 s on 16 vCPUs (AMD EPYC)."]}}